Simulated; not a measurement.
{"formula": "Ac2CoScO6", "space_group": "C2/m", "property": "electric field gradients and quadrupole couplings", "method": {"name": "r²SCAN+U (U = 2.3 eV on Co)", "program": "dft", "known_error": "In our tests on 74 crystals, none a known magnet or with a U, 83 quadrupole couplings lay typically 10% from the measured ones, but small ones can be far off, and in four salts with nearly degenerate d orbitals Fe's Mössbauer splittings were mostly 1.6 to 3 times too large."}, "notes": ["The gradients are for atoms at rest. Vzz is the tensor's principal value of largest size. A coupling is the size of eQVzz/h, for the isotope's tabulated quadrupole moment Q (Stone, IAEA, INDC(NDS)-0833, 2021). A site's number counts its element's sites in the structure's order.", "We haven't compared a gradient at Ac with measurement, so the known error doesn't cover it.", "The values leave out spin–orbit coupling.", "The remaining notes are on the crystal's structure and ground state.", "In a compound of low-spin Fe, Co or Ni without moments, the gap in r²SCAN+U can be too wide as well as too narrow."], "caution": "Some of these results are doubtful; see the notes after them.", "values": {"sites": {"Co": {"Vzz_1e21_V_per_m2": -0.172, "asymmetry": 0.65, "isotope": "59Co", "quadrupole_coupling_size_MHz": 1.74, "highest_NQR_line_MHz": 0.357}, "Sc": {"Vzz_1e21_V_per_m2": 0.27, "asymmetry": 0.5, "Vzz_axis": "along b", "isotope": "45Sc", "quadrupole_coupling_size_MHz": 1.43, "highest_NQR_line_MHz": 0.298}, "Ac": {"Vzz_1e21_V_per_m2": -6.45, "asymmetry": 0.89}, "O1": {"Vzz_1e21_V_per_m2": 4.84, "asymmetry": 0.19, "isotope": "17O", "quadrupole_coupling_size_MHz": 3.0, "highest_NQR_line_MHz": 0.893}, "O2": {"Vzz_1e21_V_per_m2": 4.75, "asymmetry": 0.03, "isotope": "17O", "quadrupole_coupling_size_MHz": 2.94, "highest_NQR_line_MHz": 0.882}}}, "structure": {"cell": {"a": 9.721, "b": 5.603, "c": 5.638, "beta": 125.34}, "sites": [["Co", "2a", 0, 0, 0], ["Sc", "2d", 0, 0.5, 0.5], ["Ac", "4i", 0.2507, 0, 0.7519], ["O", "4i", 0.2414, 0, 0.2821], ["O", "8j", 0.0211, 0.2418, 0.7803]], "relaxed_in": "r²SCAN+U (U = 2.3 eV on Co)", "starting_structure": "a calculated one from the Alexandria database"}, "ground_state": {"method": "r²SCAN+U", "program": "dft", "energy_above_hull_meV_per_atom": 0, "magnetic_order": "none"}, "notes_on_the_results": {"notes": ["Where the asymmetry is near 1, Vzz's sign and axis say little."]}, "run_times": {"this_property": ["r²SCAN+U single point with electric field gradients (10 atoms, 300 k-points): 33 s on 4 vCPUs (Intel Xeon)."]}}